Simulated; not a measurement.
{"formula": "C10H8CoN2O6V2", "space_group": "P-1", "property": "relaxed structure and formation energy", "method": {"name": "r²SCAN+rVV10", "program": "dft", "known_error": "On molecular and organic crystals with hydrogen in our tests, none with a Hubbard U, it put 14 formation energies 0.1 eV per atom below their measured enthalpies, and made volumes 5% too small, on average. Its competing phases and elements may have used any of our builds. Put on one zero, their energies agreed within 0.13 meV per atom in nine of ten, but about one magnetic run in fifty ended in another state."}, "notes": ["The hull is built from a list of measured and predicted phases of these elements, in the same method. Most of those were relaxed by a learned potential and then loosely by DFT, which in a few left the potential's cell as it was.", "In our tests the cohesive energies of 22 transition metals missed by 0.4 eV per atom on average, and a compound carries its elements' errors in proportion.", "The formation energy leaves out zero-point energy, which matters with so much hydrogen.", "An organic compound can lie far above the hull and still keep, since its bonds change only over high barriers.", "The groups are judged by their atoms' distances, and leave out bonds to metals.", "A label such as N1 counts that element's sites, in the structure's order.", "Our list of phases has no other structure of this formula, so none was compared.", "Without a U, the gap in r²SCAN+rVV10 of a compound with moments on an open d shell can be several times too narrow.", "r²SCAN+rVV10 can choose the wrong magnetic order, or give one to a crystal that really has none."], "values": {"formation_energy_eV_per_atom": -0.687, "energy_above_hull_meV_per_atom": 177, "cohesive_energy_eV_per_atom": 5.42, "band_gap_eV": 1.48, "gap_is_direct": false, "least_direct_gap_eV": 1.5, "density_g_per_cm3": 2.16, "volume_Å3_per_atom": 10.97, "magnetic_order": "antiferromagnetic", "kind_of_order_is_decided_in_this_method": true, "net_moment_μB_per_formula_unit": 0.0, "covalent_groups_of_non_metals_per_formula_unit": {"C10H8N2": 1}, "dimensions_of_bonding": 3, "is_polar": false, "nearest_neighbours_Å": {"H–C": 1.08, "N–C": 1.34, "C–C": 1.38, "V–O": 1.61, "Co–O": 1.92}, "neighbours": {"N1 and N2": "2 C at 1.34 Å (118° apart) and 1 Co at 2.07 to 2.16 Å", "H1, H2, H3, H4, H5, H6, H7 and H8": "1 C at 1.08 Å", "Co": "3 O (1 at 1.92 and 2 at 1.95 Å) and 2 N at 2.07 and 2.16 Å [CoO₃N₂ trigonal bipyramid]", "V1 and V2": "4 O at 1.61 to 1.81 Å [VO₄ tetrahedron, uneven bonds]", "C1, C2, C6 and C10": "1 H at 1.08 Å, 1 N at 1.34 Å and 1 C at 1.38 Å (N–C–C 122 to 123°)", "C3, C4, C7 and C9": "1 H at 1.08 Å and 2 C at 1.38 to 1.40 Å (C–C–C 119 to 120°)", "C5 and C8": "3 C at 1.39 to 1.47 Å", "O1, O2 and O3": "1 V at 1.66 to 1.67 Å and 1 Co at 1.92 to 1.95 Å (V–O–Co 134 to 175°)", "O4 and O6": "2 V at 1.77 to 1.81 Å (129 to 149° apart)", "O5": "1 V at 1.61 Å"}, "shortest_distances_of_other_pairs_Å": {"V–V": 3.22, "Co–V": 3.32}, "lowest_mixture_of_other_formulas": [{"formula": "C", "share_of_atoms": 0.322}, {"formula": "NH4CH2O2N", "space_group": "Ibam", "share_of_atoms": 0.253, "formation_energy_eV_per_atom": -0.731, "structure_is_from": "the Materials Project"}, {"formula": "V3O5(OH)", "space_group": "P2_1/c", "share_of_atoms": 0.23, "formation_energy_eV_per_atom": -2.485, "structure_is_by_analogy": true}, {"formula": "NH3·H2O", "space_group": "Pbca", "share_of_atoms": 0.161, "formation_energy_eV_per_atom": -0.675}, {"formula": "Co", "share_of_atoms": 0.035}], "energy_above_that_mixture_meV_per_atom": 177}, "structure": {"cell": {"a": 8.015, "b": 8.467, "c": 9.915, "alpha": 87.03, "beta": 77.16, "gamma": 75.8}, "sites": [["N", "2i", 0.0154, 0.3492, 0.2532], ["N", "2i", 0.3378, 0.6626, 0.3621], ["H", "2i", 0.022, 0.1118, 0.2117], ["H", "2i", 0.028, 0.5865, 0.2751], ["H", "2i", 0.2266, 0.9024, 0.3224], ["H", "2i", 0.2513, 0.0913, 0.9944], ["H", "2i", 0.2563, 0.5883, 0.0632], ["H", "2i", 0.3074, 0.586, 0.83], ["H", "2i", 0.4437, 0.9141, 0.1017], ["H", "2i", 0.4672, 0.4249, 0.3856], ["Co", "2i", 0.1644, 0.6596, 0.5509], ["V", "2i", 0.2287, 0.2246, 0.5292], ["V", "2i", 0.3772, 0.9095, 0.7028], ["C", "2i", 0.0791, 0.2139, 0.1752], ["C", "2i", 0.0804, 0.479, 0.2104], ["C", "2i", 0.208, 0.2028, 0.0549], ["C", "2i", 0.2083, 0.4793, 0.0912], ["C", "2i", 0.2763, 0.3381, 0.011], ["C", "2i", 0.3319, 0.7972, 0.2836], ["C", "2i", 0.4082, 0.4748, 0.8021], ["C", "2i", 0.412, 0.3355, 0.8836], ["C", "2i", 0.4537, 0.803, 0.1614], ["C", "2i", 0.4663, 0.5301, 0.319], ["O", "2i", 0.0356, 0.1992, 0.5119], ["O", "2i", 0.2134, 0.423, 0.5452], ["O", "2i", 0.2697, 0.8004, 0.6331], ["O", "2i", 0.2834, 0.1224, 0.6799], ["O", "2i", 0.3582, 0.868, 0.8652], ["O", "2i", 0.3929, 0.1416, 0.3833]], "relaxed_in": "r²SCAN+rVV10", "before_relaxation": {"source": "a measured one from the Crystallography Open Database", "space_group": "P-1", "cell": {"a": 8.152, "b": 8.579, "c": 10.123, "alpha": 87.02, "beta": 75.96, "gamma": 75.17}, "sites": [["N", "2i", 0.0206, 0.3458, 0.2487], ["N", "2i", 0.3332, 0.6641, 0.3659], ["H", "2i", 0.0381, 0.125, 0.1938], ["H", "2i", 0.0458, 0.5656, 0.2621], ["H", "2i", 0.2387, 0.8893, 0.3188], ["H", "2i", 0.2509, 0.1096, 0.9959], ["H", "2i", 0.257, 0.5646, 0.0661], ["H", "2i", 0.325, 0.5654, 0.8274], ["H", "2i", 0.4415, 0.8978, 0.1172], ["H", "2i", 0.4682, 0.4404, 0.3729], ["Co", "2i", 0.1563, 0.6609, 0.5579], ["V", "2i", 0.2312, 0.2265, 0.5302], ["V", "2i", 0.3738, 0.91, 0.6981], ["C", "2i", 0.0833, 0.214, 0.168], ["C", "2i", 0.0877, 0.4729, 0.208], ["C", "2i", 0.2116, 0.2037, 0.0483], ["C", "2i", 0.2152, 0.4734, 0.0901], ["C", "2i", 0.281, 0.3356, 0.0072], ["C", "2i", 0.3277, 0.7973, 0.2891], ["C", "2i", 0.4117, 0.4714, 0.7998], ["C", "2i", 0.4169, 0.3336, 0.879], ["C", "2i", 0.4493, 0.8033, 0.1673], ["C", "2i", 0.4626, 0.5332, 0.3206], ["O", "2i", 0.0405, 0.2056, 0.513], ["O", "2i", 0.2178, 0.4214, 0.5474], ["O", "2i", 0.2713, 0.8024, 0.6295], ["O", "2i", 0.2817, 0.1225, 0.6778], ["O", "2i", 0.3491, 0.8704, 0.8587], ["O", "2i", 0.3951, 0.1436, 0.3846]]}}, "measured": ["Measured at 173 K: a = 8.152 Å, b = 8.579 Å, c = 10.123 Å, α = 87.02°, β = 75.96° and γ = 75.17° (Chemistry of Materials, 2004; COD 4000489). The relaxed volume is 4.2% smaller. In the measured cell, the relaxed fractional coordinates put every atom but H within 0.11 Å of its measured place, and every H within 0.24 Å. A measured place of H is often rough, above all where it was found with X-rays, which hardly see H and put it too near the atom that it is bonded to."], "notes_on_the_results": {"notes": ["DFT reaches this structure both by itself and after a learned potential has taken the relaxation's first steps. No distortion of lower symmetry was looked for, except any that an order of spins or orbitals brings, so the crystal may be unstable against one.", "Through its 2 N and 3 O, Co shares corners with 3 V. Through its 4 O, V1 shares corners with 2 Co and 2 V (V–O–V 129 to 149°). Through its 4 O, V2 shares corners with 1 Co and 2 V (V–O–V 129 to 149°). That count leaves out C.", "The formation energy is relative to N₂ molecules, H₂ molecules, ferromagnetic fcc Co (lower in r²SCAN+rVV10 than its usual form), bcc V, graphite and O₂ molecules.", "The band gap is indirect, from the zone-boundary point k = (0, 0, 0.5) to the zone-boundary point k = (0.5, 0, 0.5). The least direct gap lies at the zone-boundary point k = (0.5, 0, 0.5). Here k is in the reciprocal axes of the conventional cell."]}, "run_times": {"relaxation_and_ground_state": ["The learned potential PET-OMat, first guess at the structure, which DFT may not use (58 atoms): 44 s on 4 vCPUs (AMD EPYC).", "r²SCAN+rVV10 single point, 30 runs: from 9 s (58 atoms, 18 k-points, light settings) to 2.6 min (58 atoms, 80 k-points, spin-polarised) on 16 vCPUs (AMD EPYC), summing to 21 min.", "r²SCAN+rVV10 relaxation, 5 runs (58 atoms): from 22 s (36 k-points, 2 steps) to 1.8 min (18 k-points, spin-polarised, 13 steps) on 16 vCPUs (AMD EPYC), summing to 4.3 min.", "r²SCAN+rVV10 single point with band energies, 2 runs (58 atoms, 80 k-points, spin-polarised): 3.5 min (bands at 60 k-points) and 3.8 min (bands at 81 k-points) on 16 vCPUs (AMD EPYC).", "Together these used 8.7 vCPU-hours."]}}